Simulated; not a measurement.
{"formula": "Ba2InMoO6", "space_group": "R-3m", "property": "a calculation that gave no result", "of": {"calculation": "magnetocrystalline anisotropy", "settings": {"functional": "r2SCAN", "self-consistent": false}}, "method": {"name": "magnetocrystalline anisotropy, for the crystal as relaxed in r²SCAN+U (U = 2.7 eV on Mo)", "program": "dft"}, "notes": ["The remaining notes are on the crystal's structure and ground state.", "The gap in r²SCAN+U may be too narrow, but a U on Mo or W can also open a gap in a crystal that is really a metal.", "r²SCAN+U can choose the wrong magnetic order, or give one to a crystal that really has none.", "A U can give moments to a compound with one d electron that really has none, as it does the metal SrVO₃, and VO₂, whose ions really pair."], "structure": {"cell": {"a": 5.946, "c": 29.203}, "sites": [["Ba", "6c", 0, 0, 0.1303], ["Ba", "6c", 0, 0, 0.2816], ["In", "6c", 0, 0, 0.4054], ["Mo", "3a", 0, 0, 0], ["Mo", "3b", 0, 0, 0.5], ["O", "18h", 0.1551, 0.8449, 0.4597], ["O", "18h", 0.1566, 0.8434, 0.0382]], "relaxed_in": "r²SCAN+U (U = 2.7 eV on Mo)", "starting_structure": "a calculated one from the Alexandria database"}, "ground_state": {"method": "r²SCAN+U", "program": "dft", "energy_above_hull_meV_per_atom": 73, "magnetic_order": "ferromagnetic"}, "notes_on_the_results": {"notes": ["The anisotropy is not settled, since the spins' response to spin–orbit coupling could not be solved in second variation. Self-consistent runs, which don't need that response, weren't made."]}, "run_times": {"this_calculation": ["r²SCAN single point with force-theorem magnetic anisotropy, stopped by an error (20 atoms, 32 k-points, spin-polarised): 47 s on 16 vCPUs (Intel Xeon).", "r²SCAN single point, 2 runs (20 atoms, spin-polarised): 42 s (32 k-points) and 69 s (64 k-points) on 4 vCPUs (Intel Xeon).", "pymatgen, Ewald sums of magnetic dipoles: 1 s on 4 vCPUs (Intel Xeon).", "Together these used 20 vCPU-minutes."]}}